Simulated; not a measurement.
{"formula": "Li2Sr3Zn2P4", "space_group": "P-3m1", "property": "relaxed structure and formation energy", "method": {"name": "r²SCAN", "program": "dft", "known_error": "On compounds other than oxides and halides in our tests, it missed measured formation enthalpies by 0.06 eV per atom and volumes by 1.6% on average. Its competing phases and elements may have used any of our builds. Put on one zero, their energies agreed within 0.13 meV per atom in nine of ten, but about one magnetic run in fifty ended in another state."}, "notes": ["A learned potential took the relaxation's first steps, and DFT finished it. No distortion of lower symmetry was looked for, except any that an order of spins or orbitals brings, so the crystal may be unstable against one.", "The hull is built from a list of measured and predicted phases of these elements, in the same method. Most of those were relaxed by a learned potential and then loosely by DFT, which in a few left the potential's cell as it was.", "A label such as Sr1 counts that element's sites, in the structure's order.", "Our list of phases has no other structure of this formula, so none was compared."], "structure": {"cell": {"a": 4.23, "c": 15.178}, "sites": [["Li", "2d", "1/3", "2/3", 0.1354], ["Sr", "1a", 0, 0, 0], ["Sr", "2c", 0, 0, 0.2711], ["Zn", "2d", "1/3", "2/3", 0.5599], ["P", "2d", "1/3", "2/3", 0.3966], ["P", "2d", "1/3", "2/3", 0.8647]], "relaxed_in": "r²SCAN", "before_relaxation": {"source": "a calculated one, made by putting other elements into a structure from the Materials Project or the Crystallography Open Database and relaxing it with the learned potential PET-OMat", "space_group": "P-3m1", "cell": {"a": 4.242, "c": 15.255}, "sites": [["Li", "2d", "1/3", "2/3", 0.135], ["Sr", "1a", 0, 0, 0], ["Sr", "2c", 0, 0, 0.2707], ["Zn", "2d", "1/3", "2/3", 0.5603], ["P", "2d", "1/3", "2/3", 0.3962], ["P", "2d", "1/3", "2/3", 0.8646]]}}, "values": {"formation_energy_eV_per_atom": -0.991, "energy_above_hull_meV_per_atom": 20, "cohesive_energy_eV_per_atom": 3.27, "band_gap_eV": 0.74, "gap_is_direct": false, "least_direct_gap_eV": 0.78, "density_g_per_cm3": 3.75, "volume_Å3_per_atom": 21.38, "magnetic_order": "none", "dimensions_of_bonding": 3, "is_polar": false, "nearest_neighbours_Å": {"Li–P": 2.44, "Zn–P": 2.48, "Sr–P": 3.1}, "neighbours": {"Li": "3 P at 2.44 Å [LiP₃ trigonal plane]", "Sr1": "6 P at 3.19 Å and 6 Li at 3.19 Å [SrP₆ octahedron, angles 83 to 97°]", "Sr2": "6 P (3 at 3.10 and 3 at 3.20 Å) and 3 Li at 3.20 Å [SrP₆ octahedron, angles 83 to 95°]", "Zn": "4 P (1 at 2.48 and 3 at 2.53 Å) and 3 Zn at 3.05 Å [ZnP₄ tetrahedron, angles 105 to 113°]", "P1": "4 Zn (1 at 2.48 and 3 at 2.53 Å) and 3 Sr at 3.10 Å", "P2": "3 Li at 2.44 Å and 6 Sr (3 at 3.19 and 3 at 3.20 Å)"}, "shortest_distances_of_other_pairs_Å": {"Sr–Zn": 3.54}, "lowest_mixture_of_other_formulas": [{"formula": "LiSrP", "space_group": "P6_3/mmc", "share_of_atoms": 0.545, "formation_energy_eV_per_atom": -1.156, "structure_is_from": "the Materials Project"}, {"formula": "SrZn2P2", "space_group": "P-3m1", "share_of_atoms": 0.455, "formation_energy_eV_per_atom": -0.838, "structure_is_from": "the Materials Project"}], "energy_above_that_mixture_meV_per_atom": 20}, "notes_on_the_results": {"notes": ["Through its 3 P, Li shares edges with 6 Sr, and corners with 6 Li (Li–P–Li 120°) and 6 Sr. Through its 6 P, Sr1 shares faces with 2 Sr, edges with 6 Li and 6 Sr, and corners with 6 Li and 12 Sr (Sr–P–Sr 135°). Through its 6 P, Sr2 shares a face with 1 Sr, edges with 3 Li, 6 Sr and 3 Zn, and corners with 3 Li, 6 Sr (Sr–P–Sr 135°) and 6 Zn. Through its 4 P, Zn shares edges with 3 Sr and 3 Zn, and corners with 6 Sr and 6 Zn (Zn–P–Zn 113°).", "The formation energy is relative to bcc Li, fcc Sr (ferromagnetic in r²SCAN, unlike the real metal; the moments lower that metal by about 8 meV per Sr atom), hcp Zn and black P (measured enthalpies usually start from red P or else from white P, which lies higher).", "No moments survive from a start with parallel spins.", "The band gap is indirect, from Γ to A. At their nearest, the two edges' k-points lie 0.21 Å⁻¹ apart. The least direct gap lies at Γ.", "At its size, the gap in r²SCAN is typically 20 to 40% too narrow, by our tests, and can be under half the real one."]}, "run_times": {"relaxation_and_ground_state": ["r²SCAN single point, 2 runs (11 atoms): 11 s (72 k-points, spin-polarised) and 16 s (288 k-points) on 4 vCPUs (Intel Xeon).", "r²SCAN single point (11 atoms, 225 k-points): 3 s on 16 vCPUs (AMD EPYC).", "r²SCAN relaxation (11 atoms, 98 k-points, 5 steps): 13 s on 4 vCPUs (Intel Xeon).", "r²SCAN single point with band energies, 2 runs (11 atoms, 144 k-points): 10 s (bands at 8 k-points) and 15 s (bands at 95 k-points) on 4 vCPUs (Intel Xeon 6975P-C).", "Together these used 5.1 vCPU-minutes."]}}